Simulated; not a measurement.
{"formula": "TlPbF3", "space_group": "R3c", "property": "relaxed structure and formation energy", "method": {"name": "r²SCAN", "program": "dft", "known_error": "On oxides and halides in our tests, it missed measured formation enthalpies by 0.07 eV per atom and volumes by 1% on average. Its competing phases and elements may have used any of our builds. Put on one zero, their energies agreed within 0.13 meV per atom in nine of ten, but about one magnetic run in fifty ended in another state."}, "notes": ["A learned potential took the relaxation's first steps, and DFT finished it. No distortion of lower symmetry was looked for, except any that an order of spins or orbitals brings, so the crystal may be unstable against one.", "The values with spin–orbit coupling rest on a further run, with no atom moved. All the others leave it out. In our tests on four compounds of Pb, formation energies lay 0.12 eV per atom below measured enthalpies on average without the coupling, and 0.03 below with it.", "The hull is built from a list of measured and predicted phases of these elements, in the same method. Most of those were relaxed by a learned potential and then loosely by DFT, which in a few left the potential's cell as it was.", "Without spin–orbit coupling, which lowers free atoms of Tl, Pb, Bi and Po, the cohesive energy is too high.", "The formation energy is relative to hcp Tl, fcc Pb and F₂ molecules.", "Without spin–orbit coupling, the gap in r²SCAN of a halide of Tl or Pb is typically about 10% too narrow.", "With spin–orbit coupling a gap in r²SCAN is usually too narrow, so it needn't be nearer the real one than the gap without."], "values": {"formation_energy_eV_per_atom": -2.262, "energy_above_hull_meV_per_atom": 26, "cohesive_energy_eV_per_atom": 3.77, "band_gap_eV": 4.03, "gap_is_direct": false, "least_direct_gap_eV": 4.19, "density_g_per_cm3": 7.86, "volume_Å3_per_atom": 19.79, "magnetic_order": "none", "formation_energy_with_spin_orbit_eV_per_atom": -2.153, "band_gap_with_spin_orbit_eV": 3.73, "least_direct_gap_with_spin_orbit_eV": 3.9, "dimensions_of_bonding": 3, "is_polar": true, "nearest_neighbours_Å": {"Pb–F": 2.34, "Tl–F": 2.65}, "neighbours": {"Tl": "6 F (3 at 2.65 and 3 at 2.87 Å)", "Pb": "6 F (3 at 2.34 and 3 at 2.57 Å)", "F": "2 Pb at 2.34 and 2.57 Å and 2 Tl at 2.65 and 2.87 Å"}, "shortest_distances_of_other_pairs_Å": {"Tl–Pb": 3.67}, "lowest_mixture_of_other_formulas": [{"formula": "PbF2", "space_group": "Fm-3m", "share_of_atoms": 0.6, "formation_energy_eV_per_atom": -2.557, "structure_is_from": "the Materials Project"}, {"formula": "TlF", "space_group": "Pbcm", "share_of_atoms": 0.4, "formation_energy_eV_per_atom": -1.882, "structure_is_from": "the Materials Project"}], "energy_above_that_mixture_meV_per_atom": 26}, "structure": {"cell": {"a": 6.808, "c": 14.79}, "sites": [["Tl", "6a", 0, 0, 0], ["Pb", "6a", 0, 0, 0.248], ["F", "18b", 0.1125, 0.3988, 0.305]], "relaxed_in": "r²SCAN", "before_relaxation": {"source": "a calculated one, made by putting other elements into a structure from the Materials Project or the Crystallography Open Database and relaxing it with the learned potential PET-OMat", "space_group": "R3c", "cell": {"a": 6.872, "c": 15.641}, "sites": [["Tl", "6a", 0, 0, 0], ["Pb", "6a", 0, 0, 0.2387], ["F", "18b", 0.1063, 0.3862, 0.3027]]}}, "notes_on_the_results": {"notes": ["Through its 6 F, Tl shares a face with 1 Pb, edges with 3 Pb, and corners with 6 Tl (Tl–F–Tl 114°) and 3 Pb. Through its 6 F, Pb shares a face with 1 Tl, edges with 3 Tl, and corners with 3 Tl and 6 Pb (Pb–F–Pb 142°).", "Another structure of this formula, one built by analogy in space group R3m, lies 16 meV per atom above the crystal.", "No moments survive from a start with parallel spins.", "The band gap is indirect, from Γ to the zone-boundary point k = (0, 0.5, 1). The least direct gap lies at the zone-boundary point k = (0, 0.5, 1). Here k is in the reciprocal axes of the conventional cell."]}, "run_times": {"relaxation_and_ground_state": ["r²SCAN single point, 2 runs (10 atoms, 50 k-points): 4 s and 5 s (spin-polarised) on 4 vCPUs (AMD EPYC).", "r²SCAN relaxation (10 atoms, 50 k-points, 7 steps): 13 s on 4 vCPUs (AMD EPYC).", "r²SCAN relaxation (10 atoms, 6×6×6 k-mesh, 2 steps): 6 s on 16 vCPUs (AMD EPYC).", "r²SCAN single point with band energies, 2 runs (10 atoms, 4×4×4 k-mesh): 7 s (bands at 27 k-points) and 9 s (bands at 60 k-points) on 4 vCPUs (AMD EPYC).", "r²SCAN+SOC single point with band energies, 2 runs (10 atoms, 50 k-points): 8 s (bands at 10 k-points) and 10 s (with a search for the band edges over many further k-points) on 16 vCPUs.", "Together these used 8.9 vCPU-minutes."]}}